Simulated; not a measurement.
{"formula": "Pd3Pt7", "space_group": "C2/m", "property": "orbital make-up of the electronic states", "method": {"name": "r²SCAN, with Löwdin's projections of the states", "program": "our DFT code", "known_error": "In our tests on 61 crystals, our DFT code and VASP agreed within 0.05 eV on a centre and 1 point on a share nine times in ten, but another choice of orbitals often changes a share by 10 to 60% of itself, and typically moves a centre by 0.1 eV, or by 0.3 for an early metal's d and 0.7 for a metal's p."}, "notes": ["Our DFT code projects the states on free atoms' orbitals, made orthogonal by Löwdin's method, and our own script averages over energy, so counts and shares are approximate.", "A shell's centre is the mean energy of the middle 80% of its filled states, over all its element's atoms, and its marks are the means around their 10% and 90% points. Its count includes its share of the bonds, so a formally empty shell has one too.", "Energies are from the Fermi level, and states are counted down to −12 eV. A shell may have gaps between its marks, so its centre is a mean and needn't be a level. Weight in a distant band can pull a mark far out, and the centre too.", "Densities of states are of both spins, and are converged to about 5%, except beside narrow peaks and in dips. Those at the Fermi level are averaged over about 0.1 eV, so beside a steep edge they take in its tail.", "The rest of the states lies in shells that aren't named, such as most elements' outer s, or in no orbital, as between the atoms. Most metals' empty p shells aren't projected on, so their neighbours' counts and shares take in part of that weight.", "These states are calculated without spin–orbit coupling, which would split Pt 5d."], "caution": "The crystal's structure or ground state is in some doubt; see the notes after the results.", "values": {"filled_shells": {"Pd 4d": {"electrons_per_atom": 9.2, "centre_eV": -2.84, "lower_mark_eV": -5.5, "upper_mark_eV": -0.5}, "Pt 5d": {"electrons_per_atom": 8.9, "centre_eV": -3.28, "lower_mark_eV": -5.8, "upper_mark_eV": -0.6}}, "states_at_the_fermi_level_per_eV_per_atom": 1.62, "mean_states_per_eV_per_atom_in_ranges_from_the_fermi_level": {"−1.5 to 0 eV": 1.43, "−0.3 to 0 eV": 1.83, "0 to 0.3 eV": 1.3, "0 to 1.5 eV": 0.55}, "shares_at_the_fermi_level_percent": {"Pt 5d": 68, "Pd 4d": 28, "the rest": 4}, "states_at_the_fermi_level_per_eV_per_atom_of_its_element": {"Pd 4d": 1.52, "Pt 5d": 1.57}}, "structure": {"cell": {"a": 14.148, "b": 3.927, "c": 5.56, "beta": 101.32}, "sites": [["Pd", "2a", 0, 0, 0], ["Pd", "4i", 0.2012, 0, 0.5998], ["Pt", "2c", 0, 0, 0.5], ["Pt", "4i", 0.1998, 0, 0.0979], ["Pt", "4i", 0.4003, 0, 0.2023], ["Pt", "4i", 0.4001, 0, 0.7016]], "relaxed_in": "r²SCAN", "starting_structure": "a calculated one from the Alexandria database"}, "ground_state": {"method": "r²SCAN", "program": "our DFT code", "energy_above_hull_meV_per_atom": 4, "magnetic_order": "ferromagnetic", "kind_of_order_is_decided_in_this_method": false}, "notes_on_the_results": {"notes": ["Within 1.5 eV of the Fermi level the density of states, per eV and atom and averaged over about 0.1 eV, is highest (1.83) at −0.10 eV. Within 1.5 eV of the Fermi level it is lowest (0.25) at +1.30 eV.", "The remaining notes are on the crystal's structure and ground state.", "The magnetic order is undecided, since the lowest states are too close to rank with confidence. DFT often gives a metal weak moments that the real one lacks, so this one's may not be real.", "The moments vanish in a run with spin–orbit coupling, so the magnetic order that is given may exist only without it."]}, "run_times": {"this_property": ["Our DFT code, r²SCAN single point with density of states (10 atoms, 567 k-points, 3,468-point k-mesh for the density of states, spin-polarised): 2.2 min on 16 vCPUs (AMD EPYC)."]}}